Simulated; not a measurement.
{"formula": "Ti2Pt2GaBi", "space_group": "I-42d", "property": "orbital make-up of the electronic states", "method": {"name": "r²SCAN, with Löwdin's projections of the states", "program": "our DFT code", "known_error": "In our tests on 61 crystals, our DFT code and VASP agreed within 0.05 eV on a centre and 1 point on a share nine times in ten, but another choice of orbitals often changes a share by 10 to 60% of itself, and typically moves a centre by 0.1 eV, or by 0.3 for an early metal's d and 0.7 for a metal's p."}, "notes": ["Our DFT code projects the states on free atoms' orbitals, made orthogonal by Löwdin's method, and our own script averages over energy, so counts and shares are approximate.", "A shell's centre is the mean energy of the middle 80% of its filled states, over all its element's atoms, and its marks are the means around their 10% and 90% points. Its count includes its share of the bonds, so a formally empty shell has one too.", "Energies are from the valence-band top, and states are counted down to −12 eV, or −17 for Ti 3d, Ga 4s, Ga 4p, Bi 6s and Bi 6p. A shell may have gaps between its marks, so its centre is a mean and needn't be a level. Weight in a distant band can pull a mark far out, and the centre too.", "The shares of the highest filled and the lowest empty state are means over any states that are degenerate with them. Those within 0.3 eV can differ, since a flatter band nearby can outweigh that state.", "The rest of the states lies in shells that aren't named, such as most elements' outer s, or in no orbital, as between the atoms. Most metals' empty p shells aren't projected on, so their neighbours' counts and shares take in part of that weight.", "These states are calculated without spin–orbit coupling, which would split Bi 6p and Pt 5d.", "The remaining notes are on the crystal's structure and ground state.", "In an intermetallic compound, boride, carbide or silicide of a transition metal, the gap in r²SCAN can be too wide as well as too narrow.", "With spin–orbit coupling a gap in r²SCAN is usually too narrow, so it needn't be nearer the real one than the gap without."], "structure": {"cell": {"a": 6.167, "c": 12.265}, "sites": [["Ti", "8c", 0, 0, 0.2428], ["Pt", "8d", 0.2298, 0.25, 0.125], ["Ga", "4a", 0, 0, 0], ["Bi", "4b", 0, 0, 0.5]], "relaxed_in": "r²SCAN", "starting_structure": "a calculated one from the Open Quantum Materials Database"}, "values": {"filled_shells": {"Ti 3d": {"electrons_per_atom": 2.8, "centre_eV": -1.75, "lower_mark_eV": -4.9, "upper_mark_eV": -0.2}, "Pt 5d": {"electrons_per_atom": 8.9, "centre_eV": -3.98, "lower_mark_eV": -5.3, "upper_mark_eV": -2.7}, "Ga 4s": {"electrons_per_atom": 1.3, "centre_eV": -6.45, "lower_mark_eV": -8.0, "upper_mark_eV": -2.1}, "Ga 4p": {"electrons_per_atom": 2.6, "centre_eV": -2.5, "lower_mark_eV": -5.4, "upper_mark_eV": -0.3}, "Bi 6s": {"electrons_per_atom": 1.7, "centre_eV": -11.64, "lower_mark_eV": -12.3, "upper_mark_eV": -5.7}, "Bi 6p": {"electrons_per_atom": 3.6, "centre_eV": -3.51, "lower_mark_eV": -5.8, "upper_mark_eV": -0.8}}, "shares_within_0.3_eV_of_the_valence_band_top_percent": {"Ti 3d": 70, "Ga 4p": 16, "Pt 5d": 5, "Bi 6p": 3, "the rest": 6}, "shares_within_0.3_eV_of_the_conduction_band_bottom_percent": {"Ti 3d": 80, "Pt 5d": 8, "Ga 4p": 5, "Bi 6p": 3, "Bi 6s": 1, "the rest": 3}, "shares_of_the_highest_filled_state_percent": {"Ti 3d": 88, "Ga 4p": 4, "Pt 5d": 1, "Bi 6p": 1, "the rest": 6}, "shares_of_the_lowest_empty_state_percent": {"Ti 3d": 96, "the rest": 4}}, "ground_state": {"method": "r²SCAN", "program": "our DFT code", "energy_above_hull_meV_per_atom": 0, "magnetic_order": "none"}, "run_times": {"this_property": ["Our DFT code, r²SCAN single point with density of states (12 atoms, 6×6×6 k-mesh, 10×10×10 k-mesh for the density of states): 33 s on 16 vCPUs (AMD EPYC)."]}}